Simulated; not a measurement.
{"formula": "Cs4PbO4", "space_group": "P2_1/c", "property": "band gap under pressure", "method": {"name": "r²SCAN+rVV10, from cells of slightly less and more volume with the shape and atoms relaxed, at 0 K", "program": "dft", "known_error": "In our tests of r²SCAN on nine mostly stiff crystals without moments, the gap's dE/d ln V was on average 1.0 eV from the measured one and its dE/dP 7 meV per GPa, though a soft crystal's error per GPa can be many times that."}, "notes": ["The slopes leave out spin–orbit coupling, which can change them.", "The remaining notes are on the crystal's structure and ground state.", "The gap in r²SCAN+rVV10 is typically 20 to 30% too narrow, by our tests."], "caution": "The crystal's structure or ground state is in some doubt; see the notes after the results.", "structure": {"cell": {"a": 11.854, "b": 7.273, "c": 11.62, "beta": 111.54}, "sites": [["Cs", "4e", 0.0682, 0.0759, 0.2119], ["Cs", "4e", 0.1568, 0.6155, 0.0713], ["Cs", "4e", 0.3772, 0.6778, 0.8942], ["Cs", "4e", 0.4161, 0.1818, 0.7852], ["Pb", "4e", 0.2376, 0.1188, 0.9879], ["O", "4e", 0.0727, 0.2271, 0.9787], ["O", "4e", 0.2024, 0.5203, 0.3216], ["O", "4e", 0.3239, 0.5447, 0.6438], ["O", "4e", 0.3523, 0.1581, 0.5001]], "relaxed_in": "r²SCAN+rVV10", "starting_structure": "a calculated one from the Materials Project"}, "values": {"gap_slope_with_pressure_meV_per_GPa": 107, "gap_slope_with_log_volume_eV": -2.78, "least_direct_gap_slope_with_log_volume_eV": -2.78, "hydrostatic_bulk_modulus_GPa": 25.9}, "ground_state": {"method": "r²SCAN+rVV10", "program": "dft", "energy_above_hull_meV_per_atom": 0, "band_gap_eV": 2.41, "band_gap_with_spin_orbit_eV": 2.42, "magnetic_order": "none"}, "notes_on_the_results": {"notes": ["With 2% less and more volume (steps of 0.02 in ln V), and the shape and atoms relaxed, the pressure changes by +0.55 and −0.48 GPa, which is a bulk modulus of 25.9 GPa. Each 1% of volume changes a by 0.10%, b by 0.48% and c by 0.37%, and the angles too.", "The r²SCAN+rVV10 gap changes by +57 meV when squeezed and by −54 meV when stretched, so dE/d ln V is −2.78 eV and dE/dP is 107.4 meV per GPa.", "The gap stays direct, so the least direct gap has nearly the same slope.", "The remaining notes are on the crystal's structure and ground state.", "Only estimates put some other structures of this formula higher, so one may still be lower. They rest partly on a stored DFT result in the DFT code's r²SCAN, shifted by a fit to the scale of the DFT code's r²SCAN+rVV10, and partly on a structure that a learned potential relaxed, and DFT didn't."]}, "run_times": {"this_property": ["r²SCAN+rVV10 relaxation in a fixed cell, 9 runs (36 atoms, 48 k-points): from 26 s (3 steps) to 1.9 min (5 steps) on 16 vCPUs, summing to 8.9 min.", "r²SCAN+rVV10 single point with band energies, 3 runs (36 atoms, 12 k-points, bands at 31 k-points): 21 to 46 s each on 16 vCPUs, summing to 93 s.", "Together these used 2.8 vCPU-hours."]}}